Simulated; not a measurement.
{"formula": "Sc8C3OS4", "space_group": "R-3m", "property": "relaxed structure and formation energy", "method": {"name": "r²SCAN", "program": "dft", "known_error": "On compounds other than oxides and halides in our tests, it missed measured formation enthalpies by 0.06 eV per atom and volumes by 1.6% on average. Its competing phases and elements may have used any of our builds. Put on one zero, their energies agreed within 0.13 meV per atom in nine of ten, but about one magnetic run in fifty ended in another state."}, "notes": ["A learned potential took the relaxation's first steps, and DFT finished it. No distortion of lower symmetry was looked for, except any that an order of spins or orbitals brings, so the crystal may be unstable against one.", "The hull is built from a list of measured and predicted phases of these elements, in the same method. Most of those were relaxed by a learned potential and then loosely by DFT, which in a few left the potential's cell as it was.", "In our tests the cohesive energies of 22 transition metals missed by 0.4 eV per atom on average, and a compound carries its elements' errors in proportion.", "The states at the Fermi level are averaged over about 0.1 eV.", "A label such as Sc1 counts that element's sites, in the structure's order.", "The formation energy is relative to hcp Sc (ferromagnetic in r²SCAN, unlike the real metal; the moments lower that metal by about 40 meV per Sc atom), graphite, O₂ molecules and orthorhombic S₈.", "Our list of phases has no other structure of this formula, so none was compared."], "values": {"formation_energy_eV_per_atom": -1.85, "energy_above_hull_meV_per_atom": 19, "cohesive_energy_eV_per_atom": 6.21, "band_gap_eV": 0.0, "states_at_fermi_level_per_eV_per_atom": 0.24, "unenhanced_sommerfeld_coefficient_mJ_per_K2_per_mol_of_atoms": 0.56, "density_g_per_cm3": 3.76, "volume_Å3_per_atom": 14.92, "magnetic_order": "none", "dimensions_of_bonding": 3, "is_polar": false, "nearest_neighbours_Å": {"Sc–C": 2.31, "Sc–O": 2.36, "Sc–S": 2.58}, "neighbours": {"Sc1": "3 C at 2.34 Å, 3 S at 2.60 Å and 3 Sc at 3.13 Å [ScC₃S₃ octahedron, angles 82 to 95°]", "Sc2": "2 C at 2.31 Å, 1 O at 2.36 Å, 3 S (1 at 2.58 and 2 at 2.63 Å) and 3 Sc (1 at 3.13 and 2 at 3.17 Å) [ScC₂OS₃ octahedron, angles 81 to 96°]", "C": "6 Sc (4 at 2.31 and 2 at 2.34 Å)", "O": "6 Sc at 2.36 Å", "S1": "6 Sc at 2.58 Å", "S2": "6 Sc (2 at 2.60 and 4 at 2.63 Å)"}, "lowest_mixture_of_other_formulas": [{"formula": "Sc3CS2", "space_group": "C2/m", "share_of_atoms": 0.75, "formation_energy_eV_per_atom": -1.777, "structure_is_by_analogy": true}, {"formula": "Sc2CO", "space_group": "I4_1/amd", "share_of_atoms": 0.25, "formation_energy_eV_per_atom": -2.146, "structure_is_from": "our own calculations"}], "energy_above_that_mixture_meV_per_atom": 19}, "structure": {"cell": {"a": 6.864, "c": 17.555}, "sites": [["Sc", "6c", 0, 0, 0.237], ["Sc", "18h", 0.1629, 0.8371, 0.0972], ["C", "9d", 0.5, 0, 0.5], ["O", "3b", 0, 0, 0.5], ["S", "3a", 0, 0, 0], ["S", "9e", 0.5, 0, 0]], "relaxed_in": "r²SCAN", "before_relaxation": {"source": "a calculated one from the Alexandria database", "space_group": "R-3m", "cell": {"a": 6.88, "c": 17.6}, "sites": [["Sc", "6c", 0, 0, 0.2372], ["Sc", "18h", 0.1628, 0.8372, 0.0971], ["C", "9d", 0.5, 0, 0.5], ["O", "3b", 0, 0, 0.5], ["S", "3a", 0, 0, 0], ["S", "9e", 0.5, 0, 0]]}}, "notes_on_the_results": {"notes": ["Through its 3 C and 3 S, Sc1 shares edges with 12 Sc, and corners with 6 Sc (Sc–C/S–Sc 180°). Through its 2 C, 1 O and 3 S, Sc2 shares edges with 12 Sc, and corners with 6 Sc (Sc–C/O/S–Sc 180°).", "The relaxed crystal is itself among the listed phases, one from Alexandria.", "No lower state came from starting with parallel spins."]}, "run_times": {"relaxation_and_ground_state": ["The learned potential PET-MAD, first guess at the structure, which DFT may not use (16 atoms): 18 s on 4 vCPUs (AMD EPYC).", "r²SCAN single point, 4 runs (16 atoms): from 10 s (5×5×5 k-mesh, light settings) to 19 s (50 k-points, spin-polarised) on 4 vCPUs (AMD EPYC), summing to 60 s.", "r²SCAN single point (16 atoms, 1,024 k-points): 15 s on 16 vCPUs (AMD EPYC).", "r²SCAN relaxation (16 atoms, 196 k-points, 6 steps): 13 s on 16 vCPUs (AMD EPYC).", "r²SCAN single point with band energies (16 atoms, 6×6×6 k-mesh, bands at 111 k-points): 11 s on 16 vCPUs (AMD EPYC).", "Together these used 16 vCPU-minutes."]}}